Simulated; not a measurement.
{"formula": "C11H12N4O7S", "space_group": "P1", "property": "spin–orbit splittings at the band edges", "method": {"name": "r²SCAN with spin–orbit coupling", "program": "dft", "known_error": "In our tests on 11 semiconductors with no atom heavier than tellurium, r²SCAN's split-off energies were typically 5% under the measured ones (in Carrier and Wei, arXiv:cond-mat/0403409), while its gaps are usually too narrow, and its spin splittings have had only one test against measurement (Sakano et al., arXiv:1205.3005)."}, "notes": ["The bands, and so the gap, were made self-consistent with spin–orbit coupling, with no atom moved.", "Coordinates of k are in the reciprocal axes of the conventional cell."], "caution": "The crystal's structure or ground state is in some doubt; see the notes after the results.", "structure": {"cell": {"a": 5.894, "b": 8.196, "c": 14.318, "alpha": 79.65, "beta": 88.91, "gamma": 82.95}, "sites": [["C", "1a", 0, 0, 0], ["C", "1a", -0.0206, 0.5896, 0.4143], ["C", "1a", 0.0029, 0.52, 0.5201], ["C", "1a", 0.0744, 0.0239, 0.1612], ["C", "1a", 0.0821, 0.4463, 0.3634], ["C", "1a", 0.1122, 0.5061, 0.2603], ["C", "1a", 0.1315, 0.0497, 0.0645], ["C", "1a", 0.3157, 0.3802, 0.4101], ["C", "1a", 0.5253, 0.8284, 0.6496], ["C", "1a", 0.572, 0.9025, 0.5461], ["C", "1a", 0.5713, 0.8984, 0.8117], ["C", "1a", 0.5913, 0.9559, 0.7083], ["C", "1a", 0.5885, 0.3376, 0.0019], ["C", "1a", 0.6477, 0.3654, 0.9056], ["C", "1a", 0.718, 0.3862, 0.0674], ["C", "1a", 0.7641, 0.8811, 0.1288], ["C", "1a", 0.808, 0.9151, 0.029], ["C", "1a", 0.8267, 1.0011, 0.6754], ["C", "1a", 0.8298, 0.4505, 0.8743], ["C", "1a", 0.8928, 0.9393, 0.1935], ["C", "1a", 0.9104, 0.4713, 0.0396], ["C", "1a", 0.9573, 0.5066, 0.9401], ["H", "1a", -0.0306, 0.3484, 0.3744], ["H", "1a", -0.0037, 0.6154, 0.5645], ["H", "1a", 0.0408, 0.0242, 0.9253], ["H", "1a", 0.0788, 0.8047, 0.4263], ["H", "1a", 0.1685, 0.5821, 0.0876], ["H", "1a", 0.242, 0.5896, 0.2387], ["H", "1a", 0.2802, 0.1091, 0.0402], ["H", "1a", 0.3435, 0.8139, 0.658], ["H", "1a", 0.3702, 0.2503, 0.4058], ["H", "1a", 0.4476, 0.4579, 0.382], ["H", "1a", 0.4311, 0.9953, 0.5168], ["H", "1a", 0.4163, 0.8441, 0.837], ["H", "1a", 0.439, 0.2783, 0.0252], ["H", "1a", 0.4664, 0.0678, 0.6899], ["H", "1a", 0.5408, 0.81, 0.9845], ["H", "1a", 0.6067, 0.8075, 0.5016], ["H", "1a", 0.5966, 0.5897, 0.6542], ["H", "1a", 0.6747, 0.3619, 0.1417], ["H", "1a", 0.7981, 0.624, 0.3951], ["H", "1a", 0.8642, 0.1212, 0.6893], ["H", "1a", 0.8722, 0.4776, 0.7999], ["H", "1a", 0.8527, 0.9147, 0.2682], ["H", "1a", 0.8771, 0.434, 0.543], ["H", "1a", 0.962, 0.9022, 0.7035], ["O", "1a", 0.0246, 0.9149, 0.5213], ["O", "1a", 0.1085, 0.7233, 0.3843], ["O", "1a", 0.1452, 0.0752, 0.3101], ["O", "1a", 0.1768, 0.6239, 0.8173], ["O", "1a", 0.247, 0.6607, 0.9596], ["O", "1a", 0.2578, 0.2378, 0.5911], ["O", "1a", 0.3447, 0.2378, 0.8685], ["O", "1a", 0.3821, 0.1482, 0.1967], ["O", "1a", 0.4474, 0.4984, 0.5597], ["O", "1a", 0.473, 0.7263, 0.1118], ["O", "1a", 0.5523, 0.7608, 0.2535], ["O", "1a", 0.5799, 0.318, 0.7559], ["O", "1a", 0.6621, 0.6747, 0.6807], ["O", "1a", 0.767, 0.1824, 0.4999], ["N", "1a", -0.0104, 0.4576, 0.2004], ["N", "1a", 0.0359, 0.5144, 0.107], ["N", "1a", 0.1368, 0.6019, 0.9027], ["N", "1a", 0.2088, 0.0858, 0.2276], ["N", "1a", 0.5157, 0.304, 0.8385], ["N", "1a", 0.5868, 0.7846, 0.1677], ["N", "1a", 0.678, 0.8719, 0.9632], ["N", "1a", 0.725, 0.9196, 0.8688], ["S", "1a", 0.2789, 0.3994, 0.5332], ["S", "1a", 0.8188, 0.0119, 0.5491]], "relaxed_in": "r²SCAN+rVV10", "starting_structure": "a measured one from the Crystallography Open Database"}, "values": {"r²SCAN_gap_without_the_coupling_eV": 1.88, "r²SCAN_gap_with_the_coupling_eV": 1.88, "valence_top_at": "near k = (0.04, −0.08, 0.21)", "conduction_bottom_at": "zone-boundary point k = (0.5, 0.5, 0.5)", "valence_spin_splitting_meV": 0, "valence_spin_splitting_coefficient_α_eV_Å": "under 0.05", "conduction_spin_splitting_meV": 0, "conduction_spin_splitting_coefficient_α_eV_Å": "under 0.05"}, "ground_state": {"method": "r²SCAN+rVV10", "program": "dft", "energy_above_hull_meV_per_atom": 439, "magnetic_order": "none"}, "notes_on_the_results": {"notes": ["Without the coupling, neither edge is a threefold level that lies clear of the other bands, so no split-off energy is given.", "Spins at the valence edge: the band's two branches lie within 1 meV of each other. Near Γ they have no splitting that is linear in k, or one with a coefficient under 0.05 eV Å.", "Spins at the conduction edge: the band's two branches lie within 1 meV of each other. Near the zone-boundary point k = (0.5, 0.5, 0.5) they have no splitting that is linear in k, or one with a coefficient under 0.05 eV Å.", "The remaining notes are on the crystal's structure and ground state.", "Its volume ends 5% smaller than in the measured structure from which it began. The calculation leaves out thermal and zero-point expansion.", "In our tests on crystals of molecules, so narrow a gap in r²SCAN+rVV10 was typically 25 to 40% narrower than HSE06's, which may itself be too narrow."]}, "run_times": {"this_property": ["r²SCAN single point, 2 runs (70 atoms): 27 s (18 k-points) and 80 s (64 k-points) on 16 vCPUs (Intel Xeon).", "r²SCAN single point with band energies, 2 runs (70 atoms, 18 k-points): 63 s (bands at 31 k-points) and 67 s (bands at 70 k-points) on 16 vCPUs.", "r²SCAN+SOC single point with band energies (70 atoms, 18 k-points, with a search for the band edges over many further k-points): 5.5 min on 16 vCPUs (Intel Xeon).", "Together these used 2.5 vCPU-hours."]}}